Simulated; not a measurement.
{"formula": "Tl3BiBr6", "space_group": "P2_1/c", "property": "relaxed structure and formation energy", "method": {"name": "r²SCAN+rVV10", "program": "dft"}, "notes": ["A learned potential took the relaxation's first steps, and DFT finished it. No distortion of lower symmetry was looked for, except any that an order of spins or orbitals brings, so the crystal may be unstable against one.", "The values with spin–orbit coupling rest on a further run, with no atom moved. All the others leave it out. In our tests on four compounds of Pb, formation energies lay 0.12 eV per atom below measured enthalpies on average without the coupling, and 0.03 below with it.", "The hull is built from a list of measured and predicted phases of these elements, in the same method. Most of those were relaxed by a learned potential and then loosely by DFT, which in a few left the potential's cell as it was.", "Without spin–orbit coupling, which lowers free atoms of Tl, Pb, Bi and Po, the cohesive energy is too high.", "A label such as Tl1 counts that element's sites, in the structure's order.", "The formation energy is relative to hcp Tl, rhombohedral Bi and solid Br₂.", "Without spin–orbit coupling, the gap in r²SCAN+rVV10 of a compound of Pb, Bi or Po can be far wider than the real one, as it is in PbTe and Bi₂Te₃.", "With spin–orbit coupling a gap in r²SCAN+rVV10 is usually too narrow, so it needn't be nearer the real one than the gap without."], "values": {"formation_energy_eV_per_atom": -0.906, "energy_above_hull_meV_per_atom": 24, "cohesive_energy_eV_per_atom": 2.76, "band_gap_eV": 2.51, "gap_is_direct": true, "least_direct_gap_eV": 2.51, "density_g_per_cm3": 6.2, "volume_Å3_per_atom": 34.84, "magnetic_order": "none", "formation_energy_with_spin_orbit_eV_per_atom": -0.817, "band_gap_with_spin_orbit_eV": 1.69, "least_direct_gap_with_spin_orbit_eV": 1.69, "dimensions_of_bonding": 3, "is_polar": false, "nearest_neighbours_Å": {"Bi–Br": 2.86, "Tl–Br": 3.21}, "neighbours": {"Tl1": "6 Br (2 at 3.21, 2 at 3.24 and 2 at 3.25 Å) [TlBr₆ octahedron, angles 81 to 99°]", "Tl2": "7 Br at 3.23 to 3.61 Å [1 more Br at 4.08 Å]", "Bi": "6 Br (2 at 2.86 and 4 at 2.87 Å) [BiBr₆ octahedron]", "Br1": "1 Bi at 2.87 Å and 4 Tl at 3.24 to 3.61 Å", "Br2": "1 Bi at 2.87 Å and 3 Tl (1 at 3.25, 1 at 3.36 and 1 at 3.46 Å)", "Br3": "1 Bi at 2.86 Å and 3 Tl (1 at 3.21, 1 at 3.23 and 1 at 3.30 Å)"}, "lowest_mixture_of_other_formulas": [{"formula": "Tl2BiBr5", "space_group": "Pnma", "share_of_atoms": 0.8, "formation_energy_eV_per_atom": -0.925, "structure_is_by_analogy": true}, {"formula": "TlBr", "space_group": "Pm-3m", "share_of_atoms": 0.2, "formation_energy_eV_per_atom": -0.954, "structure_is_from": "the Materials Project"}], "energy_above_that_mixture_meV_per_atom": 24}, "structure": {"cell": {"a": 7.32, "b": 8.66, "c": 12.758, "beta": 120.5}, "sites": [["Tl", "2a", 0, 0, 0], ["Tl", "4e", 0.1926, 0.1022, 0.7472], ["Bi", "2d", 0.5, 0, 0.5], ["Br", "4e", 0.12, 0.16, 0.4482], ["Br", "4e", 0.2859, 0.7085, 0.4257], ["Br", "4e", 0.4172, 0.0628, 0.2597]], "relaxed_in": "r²SCAN+rVV10", "before_relaxation": {"source": "a calculated one from the Open Quantum Materials Database", "space_group": "P2_1/c", "cell": {"a": 7.771, "b": 8.614, "c": 13.51, "beta": 122.54}, "sites": [["Tl", "2a", 0, 0, 0], ["Tl", "4e", 0.2059, 0.0814, 0.74], ["Bi", "2d", 0.5, 0, 0.5], ["Br", "4e", 0.1413, 0.1711, 0.4477], ["Br", "4e", 0.2621, 0.7161, 0.4223], ["Br", "4e", 0.4051, 0.0604, 0.2652]]}}, "notes_on_the_results": {"notes": ["Through its 6 Br, Tl1 shares faces with 2 Tl, edges with 2 Tl, and corners with 4 Tl (Tl–Br–Tl 107 to 129°) and 6 Bi. Through its 7 Br, Tl2 shares a face with 1 Tl, edges with 4 Tl and 3 Bi, and corners with 6 Tl and 1 Bi. Through its 6 Br, Bi shares edges with 6 Tl, and corners with 8 Tl.", "Another structure of this formula, one built by analogy with a form of Tl₃BiCl₆, in space group P4_2/m, lies 13 meV per atom below the crystal. That structure has a formation energy of −0.919 eV per atom and 33.0 Å³ per atom, and is listed with 20 atoms in its primitive cell. On its own mesh of k-points, that structure's gap is 2.9 eV in r²SCAN+rVV10.", "No moments survive from a start with parallel spins.", "The band gap is direct, at Γ."], "on_the_method": {"known_error": "On compounds with a large volume per atom in our tests, it missed measured formation enthalpies by 0.06 eV per atom and volumes by 1.7% on average. Its competing phases and elements may have used any of our builds. Put on one zero, their energies agreed within 0.13 meV per atom in nine of ten, but about one magnetic run in fifty ended in another state."}}, "run_times": {"relaxation_and_ground_state": ["The learned potential PET-MAD, first guess at the structure, which DFT may not use (20 atoms): 11 s on 4 vCPUs (Intel Xeon).", "r²SCAN+rVV10 single point (20 atoms, 12 k-points, spin-polarised): 11 s on 16 vCPUs (Intel Xeon).", "r²SCAN+rVV10 single point (20 atoms, 12 k-points): 20 s on 4 vCPUs (Intel Xeon).", "r²SCAN+rVV10 relaxation, 2 runs (20 atoms): 16 s (60 k-points, 2 steps) and 22 s (12 k-points, 6 steps) on 16 vCPUs (Intel Xeon).", "r²SCAN+rVV10 single point with band energies, 2 runs (20 atoms, 18 k-points): 17 s (bands at 26 k-points) and 22 s (bands at 44 k-points) on 16 vCPUs (Intel Xeon).", "r²SCAN+rVV10+SOC single point with band energies, 2 runs (20 atoms, 12 k-points): 11 s (bands at 12 k-points) and 32 s (with a search for the band edges over many further k-points) on 16 vCPUs.", "Together these used 37 vCPU-minutes."]}}